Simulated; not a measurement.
{"formula": "RbLiSe", "space_group": "P4/nmm", "property": "orbital make-up of the electronic states", "method": {"name": "r²SCAN+rVV10, with Löwdin's projections of the states", "program": "our DFT code", "known_error": "In our tests on 61 crystals, our DFT code and VASP agreed within 0.05 eV on a centre and 1 point on a share nine times in ten, but another choice of orbitals often changes a share by 10 to 60% of itself, and typically moves a centre by 0.1 eV, or by 0.3 for an early metal's d and 0.7 for a metal's p."}, "notes": ["Our DFT code projects the states on free atoms' orbitals, made orthogonal by Löwdin's method, and our own script averages over energy, so counts and shares are approximate.", "A shell's centre is the mean energy of the middle 80% of its filled states, over all its element's atoms, and its marks are the means around their 10% and 90% points. Its count includes its share of the bonds, so a formally empty shell has one too.", "Energies are from the valence-band top, and states are counted down to −17 eV. A shell may have gaps between its marks, so its centre is a mean and needn't be a level. Weight in a distant band can pull a mark far out, and the centre too.", "The shares of the highest filled and the lowest empty state are means over any states that are degenerate with them. Those within 0.3 eV can differ, since a flatter band nearby can outweigh that state.", "These states are calculated without spin–orbit coupling, which would split Rb 4p and Se 4p.", "The remaining notes are on the crystal's structure and ground state.", "The gap in r²SCAN+rVV10 is typically 20 to 30% too narrow, by our tests."], "caution": "Some of these results are doubtful; see the notes after them.", "structure": {"origin_choice": 2, "cell": {"a": 4.577, "c": 7.442}, "sites": [["Rb", "2c", 0.25, 0.25, 0.3417], ["Li", "2a", 0.75, 0.25, 0], ["Se", "2c", 0.25, 0.25, 0.8187]], "relaxed_in": "r²SCAN+rVV10", "starting_structure": "a calculated one from the Materials Project"}, "values": {"filled_shells": {"Rb 4p": {"electrons_per_atom": 6.0, "centre_eV": -10.79, "lower_mark_eV": -11.3, "upper_mark_eV": -10.4}, "Se 4p": {"electrons_per_atom": 5.4, "centre_eV": -0.97, "lower_mark_eV": -1.8, "upper_mark_eV": -0.3}}, "shares_within_0.3_eV_of_the_valence_band_top_percent": {"Se 4p": 96, "the rest": 4}, "shares_within_0.3_eV_of_the_conduction_band_bottom_percent": {"Se 4p": 6, "the rest": 94}, "shares_of_the_highest_filled_state_percent": {"Se 4p": 98, "the rest": 2}, "shares_of_the_lowest_empty_state_percent": {"Se 4p": 2, "the rest": 98}}, "ground_state": {"method": "r²SCAN+rVV10", "program": "our DFT code", "energy_above_hull_meV_per_atom": 0, "magnetic_order": "none"}, "notes_on_the_results": {"notes": ["The highest energy at which Rb 4p holds most of the states is −10.29 eV, and the next band begins 8.15 eV above that.", "The rest of the states lies in shells that aren't named, such as most elements' outer s, or in no orbital, as between the atoms. At the conduction-band bottom it is so large that the named shells are a poor description. Most metals' empty p shells aren't projected on, so their neighbours' counts and shares take in part of that weight.", "The remaining notes are on the crystal's structure and ground state.", "Learned potentials relaxed some other structures of this formula and put them higher, and DFT didn't calculate them, so one may still be lower."]}, "run_times": {"this_property": ["Our DFT code, r²SCAN+rVV10 single point with density of states (6 atoms, 144 k-points, 1,152-point k-mesh for the density of states): 7 s on 16 vCPUs (AMD EPYC)."]}}